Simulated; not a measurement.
{"formula": "Ca3Ga2P4", "space_group": "C2/c", "property": "relaxed structure and formation energy", "method": {"name": "r²SCAN", "program": "dft", "known_error": "On compounds other than oxides and halides in our tests, it missed measured formation enthalpies by 0.06 eV per atom and volumes by 1.6% on average. Its competing phases and elements may have used one too. Put on one zero, their energies agreed within 0.13 meV per atom in nine of ten, but about one magnetic run in fifty ended in another state."}, "notes": ["A learned potential took the relaxation's first steps, and DFT finished it. No distortion of lower symmetry was looked for, except any that an order of spins or orbitals brings, so the crystal may be unstable against one.", "The hull is built from a list of measured and predicted phases of these elements, in the same method. Most of those were relaxed by a learned potential and then loosely by DFT, which in a few left the potential's cell as it was.", "A label such as Ca1 counts that element's sites, in the structure's order.", "The formation energy is relative to fcc Ca, α-Ga and black P (measured enthalpies usually start from red P or else from white P, which lies higher).", "Our list of phases has no other structure of this formula, so none was compared.", "The gap in r²SCAN is typically 20 to 30% too narrow, by our tests."], "values": {"formation_energy_eV_per_atom": -1.05, "energy_above_hull_meV_per_atom": 0, "cohesive_energy_eV_per_atom": 3.88, "band_gap_eV": 1.31, "gap_is_direct": false, "least_direct_gap_eV": 1.41, "density_g_per_cm3": 3.18, "volume_Å3_per_atom": 22.28, "magnetic_order": "none", "dimensions_of_bonding": 3, "is_polar": false, "nearest_neighbours_Å": {"Ga–P": 2.35, "Ca–P": 2.82}, "neighbours": {"Ca1": "6 P (2 at 2.82, 2 at 2.93 and 2 at 3.03 Å) [CaP₆ octahedron, angles 79 to 102°]", "Ca2": "6 P at 2.85 to 3.28 Å [CaP₆ octahedron, uneven bonds, angles 77 to 103°]", "Ga": "4 P at 2.35 to 2.43 Å [GaP₄ tetrahedron, angles 102 to 119°]", "P1": "2 Ga at 2.42 and 2.43 Å (78° apart) and 5 Ca at 2.95 to 3.28 Å", "P2": "2 Ga at 2.35 and 2.36 Å (117° apart) and 4 Ca at 2.82 to 2.93 Å"}, "shortest_distances_of_other_pairs_Å": {"Ga–Ga": 3.05, "Ca–Ga": 3.34, "Ca–Ca": 3.57}, "lowest_mixture_of_other_formulas": [{"formula": "Ca3GaP3", "space_group": "Pnma", "share_of_atoms": 0.778, "formation_energy_eV_per_atom": -1.196, "structure_is_by_analogy": true}, {"formula": "GaP", "space_group": "F-43m", "share_of_atoms": 0.222, "formation_energy_eV_per_atom": -0.526, "structure_is_from": "the Materials Project"}], "energy_above_that_mixture_meV_per_atom": -3}, "measured": ["Measured: density 3.174 g/cm³ (monoclinic, single crystal, 200 K, X-ray density)."], "structure": {"cell": {"a": 12.619, "b": 9.851, "c": 6.454, "beta": 91.02}, "sites": [["Ca", "4e", 0, 0.1004, 0.25], ["Ca", "8f", 0.1215, 0.3728, 0.9759], ["Ga", "8f", 0.2026, 0.1213, 0.5918], ["P", "8f", 0.1141, 0.3279, 0.4785], ["P", "8f", 0.1539, 0.088, 0.9382]], "relaxed_in": "r²SCAN", "before_relaxation": {"source": "a calculated one from the Materials Project", "space_group": "C2/c", "cell": {"a": 12.637, "b": 9.859, "c": 6.447, "beta": 91.01}, "sites": [["Ca", "4e", 0, 0.1006, 0.25], ["Ca", "8f", 0.1215, 0.373, 0.9739], ["Ga", "8f", 0.2027, 0.1215, 0.5915], ["P", "8f", 0.1142, 0.3279, 0.4782], ["P", "8f", 0.1542, 0.0878, 0.9381]]}}, "notes_on_the_results": {"notes": ["Through its 6 P, Ca1 shares faces with 2 Ca, edges with 2 Ca and 4 Ga, and corners with 10 Ca (Ca–P–Ca 123 to 143°) and 4 Ga. Through its 6 P, Ca2 shares a face with 1 Ca, edges with 6 Ca and 3 Ga, and corners with 7 Ca (Ca–P–Ca 123 to 164°) and 6 Ga. Through its 4 P, Ga shares edges with 5 Ca and 1 Ga, and corners with 8 Ca and 2 Ga (Ga–P–Ga 117°).", "The relaxed crystal is itself among the listed phases, one from the Materials Project, and the Materials Project or the COD lists a sample in its space group.", "No moments survive from a start with parallel spins.", "The band gap is indirect, from Γ to a point near k = (0.36, 0, −0.02). At their nearest, the two edges' k-points lie 0.18 Å⁻¹ apart. The least direct gap lies at Γ. Here k is in the reciprocal axes of the conventional cell."]}, "run_times": {"relaxation_and_ground_state": ["r²SCAN single point (18 atoms, 24 k-points, spin-polarised): 17 s on 4 vCPUs (AMD EPYC).", "r²SCAN single point (18 atoms, 90 k-points): 6 s on 16 vCPUs (AMD EPYC).", "r²SCAN relaxation (18 atoms, 24 k-points, 4 steps): 8 s on 16 vCPUs (AMD EPYC).", "r²SCAN single point with band energies, 2 runs (18 atoms, 24 k-points): 11 s (bands at 41 k-points) and 15 s (bands at 81 k-points) on 16 vCPUs (AMD EPYC).", "r²SCAN single point with band energies, 2 runs (18 atoms, 24 k-points, bands at 17 k-points): 14 to 15 s each on 4 vCPUs (AMD EPYC).", "Together these used 14 vCPU-minutes."]}}